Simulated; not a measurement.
{"formula": "TaAl14", "space_group": "P4_2/mnm", "property": "relaxed structure and formation energy", "method": {"name": "r²SCAN", "program": "dft", "known_error": "On alloys and other crystals with few anions or none in our tests, it missed measured formation enthalpies by 0.05 eV per atom and volumes by 1.5% on average. Its competing phases and elements may have used any of our builds. Put on one zero, their energies agreed within 0.13 meV per atom in nine of ten, but about one magnetic run in fifty ended in another state."}, "notes": ["A learned potential took the relaxation's first steps, and DFT finished it. No distortion of lower symmetry was looked for, except any that an order of spins or orbitals brings, so the crystal may be unstable against one.", "The values with spin–orbit coupling rest on a further run, with no atom moved. All the others leave it out.", "The hull is built from a list of measured and predicted phases of these elements, in the same method. Most of those were relaxed by a learned potential and then loosely by DFT, which in a few left the potential's cell as it was.", "In our tests the cohesive energies of 22 transition metals missed by 0.4 eV per atom on average, and a compound carries its elements' errors in proportion.", "The states at the Fermi level are averaged over about 0.1 eV.", "A label such as Al1 counts that element's sites, in the structure's order.", "The formation energy is relative to bcc Ta and fcc Al.", "Our list of phases has no other structure of this formula, so none was compared."], "values": {"formation_energy_eV_per_atom": 0.008, "energy_above_hull_meV_per_atom": 106, "cohesive_energy_eV_per_atom": 3.88, "band_gap_eV": 0.0, "states_at_fermi_level_per_eV_per_atom": 0.36, "unenhanced_sommerfeld_coefficient_mJ_per_K2_per_mol_of_atoms": 0.86, "density_g_per_cm3": 3.79, "volume_Å3_per_atom": 16.33, "magnetic_order": "none", "formation_energy_with_spin_orbit_eV_per_atom": 0.008, "band_gap_with_spin_orbit_eV": 0.0, "states_at_fermi_level_with_spin_orbit_per_eV_per_atom": 0.36, "dimensions_of_bonding": 3, "is_polar": false, "nearest_neighbours_Å": {"Al–Al": 2.61, "Ta–Al": 2.7}, "neighbours": {"Ta": "12 Al (4 at 2.70, 4 at 2.74 and 4 at 2.93 Å) [icosahedron]", "Al1": "11 Al (3 at 2.65 to 2.70 and 8 at 3.04 to 3.11 Å) and 2 Ta at 2.93 Å", "Al2": "11 Al at 2.66 to 3.11 Å and 1 Ta at 2.70 Å [icosahedron]", "Al3": "14 Al at 2.65 to 3.22 Å", "Al4": "12 Al at 2.61 to 3.12 Å and 1 Ta at 2.74 Å"}, "lowest_mixture_of_other_formulas": [{"formula": "Al", "share_of_atoms": 0.733}, {"formula": "TaAl3", "space_group": "I4/mmm", "share_of_atoms": 0.267, "formation_energy_eV_per_atom": -0.369, "structure_is_from": "the Materials Project"}], "energy_above_that_mixture_meV_per_atom": 106}, "structure": {"cell": {"a": 9.685, "c": 5.224}, "sites": [["Ta", "2a", 0, 0, 0], ["Al", "4f", 0.4034, 0.4034, 0], ["Al", "8i", 0.0746, 0.7309, 0], ["Al", "8i", 0.1298, 0.4563, 0], ["Al", "8j", 0.1756, 0.1756, 0.2503]], "relaxed_in": "r²SCAN", "before_relaxation": {"source": "a calculated one from the Open Quantum Materials Database", "space_group": "P4_2/mnm", "cell": {"a": 9.793, "c": 5.268}, "sites": [["Ta", "2a", 0, 0, 0], ["Al", "4f", 0.4038, 0.4038, 0], ["Al", "8i", 0.0755, 0.7305, 0], ["Al", "8i", 0.1302, 0.455, 0], ["Al", "8j", 0.1751, 0.1751, 0.2505]]}}, "notes_on_the_results": {"notes": ["No moments survive from a start with parallel spins."]}, "run_times": {"relaxation_and_ground_state": ["The learned potential PET-MAD, first guess at the structure, which DFT may not use (30 atoms): 15 s on 4 vCPUs (Intel Xeon).", "r²SCAN single point, 2 runs (30 atoms): 11 s (72 k-points, light settings) and 14 s (24 k-points, spin-polarised) on 4 vCPUs (AMD EPYC).", "r²SCAN single point, 2 runs (30 atoms): 7 s (72 k-points, spin-polarised, light settings) and 8 s (180 k-points) on 16 vCPUs (AMD EPYC).", "r²SCAN relaxation, 2 runs (30 atoms): 10 s (180 k-points, 4 steps) and 12 s (80 k-points, 7 steps) on 16 vCPUs (AMD EPYC).", "r²SCAN single point with band energies (30 atoms, 90 k-points, bands at 72 k-points): 12 s on 16 vCPUs (AMD EPYC).", "r²SCAN single point with density of states (30 atoms, 54 k-points, 432-point k-mesh for the density of states): 11 s on 16 vCPUs (AMD EPYC).", "r²SCAN+SOC single point with density of states (30 atoms, 54 k-points, 432-point k-mesh for the density of states): 26 s on 16 vCPUs (AMD EPYC).", "Together these used 26 vCPU-minutes."]}}